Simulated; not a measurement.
{"formula": "Ba2Pt3O8", "space_group": "C2/m", "property": "dielectric response", "method": {"name": "r²SCAN perturbation theory, at 0 K", "program": "dft", "known_error": "In our tests against measurements, in r²SCAN, electronic permittivities over 5, in transition metals' compounds, were typically 16% too high (12 crystals), and static ones under 20 in those compounds were 13% off (10, mostly measured at room temperature)."}, "notes": ["In our tests on crystals that have gaps under 1.5 eV and no Pb or Bi, the electronic permittivity was up to 40% off.", "The indices and the reflectance, at normal incidence, hold well below the gap and above the vibrations, and the polarisability is by Clausius and Mossotti's relation. A single permittivity is a mean over directions, and the single index and the reflectance follow from the mean electronic permittivity. The principal indices are listed lowest first, and the birefringence is their spread.", "Tensors have x along a and y in the plane of a and b, and a Born tensor is that of the atom at its site's listed position, with a row for each direction of the field. An element's sites are numbered in the structure's order.", "The listed frequencies are harmonic, at Γ and transverse, with each degenerate set given once. Stability away from Γ wasn't calculated.", "The values leave out spin–orbit coupling.", "The remaining notes are on the crystal's structure and ground state.", "In our tests on compounds of Rh, Ir, Pd, Pt or Au with oxygen or a halogen, the gap in r²SCAN was typically 30 to 50% narrower than HSE06's, which may itself be too wide."], "caution": "Some of these results are doubtful; see the notes after them.", "structure": {"cell": {"a": 12.284, "b": 6.353, "c": 5.442, "beta": 109.95}, "sites": [["Ba", "4i", 0.2812, 0, 0.8282], ["Pt", "2a", 0, 0, 0], ["Pt", "4h", 0, 0.2519, 0.5], ["O", "4i", 0.0845, 0, 0.3973], ["O", "4i", 0.4086, 0, 0.5499], ["O", "8j", 0.0927, 0.2213, 0.8863]], "relaxed_in": "r²SCAN", "starting_structure": "a calculated one from the Alexandria database"}, "values": {"static_permittivity": 9.97, "electronic_permittivity": 5.31, "ionic_permittivity": 4.66, "refractive_index": 2.3, "principal_refractive_indices": [2.01, 2.437, 2.441], "birefringence": 0.431, "reflectance_below_the_gap": 0.156, "electronic_polarisability_Å3_per_formula_unit": 28.1, "static_permittivity_tensor": [[8.95, 0, -0.46], [0, 10.8, 0], [-0.46, 0, 10.2]], "electronic_permittivity_tensor": [[4.19, 0, -0.52], [0, 5.94, 0], [-0.52, 0, 5.81]], "born_charges_e": [{"site": "Ba", "mean": 2.96, "tensor": [[3.75, 0, 0.45], [0, 2.51, 0], [0.56, 0, 2.63]]}, {"site": "Pt1", "mean": 2.86, "tensor": [[2.23, 0, -1.86], [0, 2.42, 0], [-2.16, 0, 3.94]]}, {"site": "Pt2", "mean": 3.0, "tensor": [[0.96, 0, -0.37], [0, 4.54, 0], [-0.2, 0, 3.52]]}, {"site": "O1", "mean": -1.94, "tensor": [[-1.05, 0, 0.3], [0, -2.53, 0], [0.08, 0, -2.22]]}, {"site": "O2", "mean": -1.65, "tensor": [[-1.56, 0, 0.47], [0, -2.58, 0], [0.6, 0, -0.81]]}, {"site": "O3", "mean": -1.91, "tensor": [[-1.6, -0.67, 0.03], [-0.79, -1.57, 0], [0.02, 0.31, -2.54]]}], "infrared_active_frequencies_cm-1": [98, 100, 118, 148, 184, 225, 283, 296, 350, 460, 487, 487, 518, 537, 562, 581, 590, 599], "permittivity_that_each_adds": [0.68, 0.49, 0.74, 0.62, 0.1, 0.03, 0.0, 0.0, 0.05, 0.0, 0.55, 0.39, 0.39, 0.32, 0.03, 0.1, 0.16, 0.03], "other_optical_frequencies_cm-1": [102, 104, 112, 144, 175, 216, 235, 257, 319, 433, 473, 507, 534, 535, 557, 563, 603, 644], "highest_polar_longitudinal_frequency_cm-1": 639}, "ground_state": {"method": "r²SCAN", "program": "dft", "energy_above_hull_meV_per_atom": 36, "magnetic_order": "none"}, "notes_on_the_results": {"notes": ["The k-mesh may be coarse for the vibrations. It wasn't refined further, since a small error in their forces would change the static permittivity by under 4%.", "The least direct gap is only 1.25 eV in r²SCAN, whose gaps are usually too narrow, so the electronic permittivity and the figures that grow with it may be too large. In our tests r²SCAN's ε∞ was 7% above measurement in GaAs, but 29% in Cu₂O, whose band edge has d states.", "Of the 4.66 that the ions add to the mean permittivity, 0.74 comes from the vibration at 118 cm⁻¹ (kinetic energy 50% Ba, 35% Pt and 14% O), 0.68 from that at 98 cm⁻¹ (68% Ba and 28% Pt) and 0.62 from that at 148 cm⁻¹ (55% Pt and 37% Ba). The polar vibrations' mean frequency, weighted by what each adds and taken over inverse squares, is 148 cm⁻¹.", "The lowest optical vibration's kinetic energy is 68% Ba and 28% Pt, and the highest one's 99% O.", "The structure's symmetry forbids piezoelectricity.", "The remaining notes are on the crystal's structure and ground state.", "Learned potentials relaxed some other structures of this formula and put them higher, and DFT didn't calculate them, so one may still be lower."]}, "run_times": {"this_property": ["r²SCAN DFPT Γ-point phonons, permittivity and Born charges with their ground state (13 atoms, 120 k-points, further k-points of its own for the field's response): 2.1 min on 16 vCPUs (Intel Xeon)."]}}